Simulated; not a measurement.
{"formula": "SrNi3As2", "space_group": "C2/m", "property": "orbital make-up of the electronic states", "method": {"name": "r²SCAN, with Löwdin's projections of the states", "program": "our DFT code", "known_error": "In our tests on 61 crystals, our DFT code and VASP agreed within 0.05 eV on a centre and 1 point on a share nine times in ten, but another choice of orbitals often changes a share by 10 to 60% of itself, and typically moves a centre by 0.1 eV, or by 0.3 for an early metal's d and 0.7 for a metal's p."}, "notes": ["Our DFT code projects the states on free atoms' orbitals, made orthogonal by Löwdin's method, and our own script averages over energy, so counts and shares are approximate.", "A shell's centre is the mean energy of the middle 80% of its filled states, over all its element's atoms, and its marks are the means around their 10% and 90% points. Its count includes its share of the bonds, so a formally empty shell has one too.", "Energies are from the Fermi level, and states are counted down to −12 eV, or −17 for As 4s and As 4p. A shell may have gaps between its marks, so its centre is a mean and needn't be a level. Weight in a distant band can pull a mark far out, and the centre too.", "Densities of states are of both spins, and are converged to about 5%, except beside narrow peaks and in dips. Those at the Fermi level are averaged over about 0.1 eV, so beside a steep edge they take in its tail.", "The rest of the states lies in shells that aren't named, such as most elements' outer s, or in no orbital, as between the atoms. Most metals' empty p shells aren't projected on, so their neighbours' counts and shares take in part of that weight.", "The empty d shell of Sr is projected on for the shares, and not for the counts.", "The d shell of Sr is wide enough to take in part of the neighbours' states, so its weight at the Fermi level can be too high."], "values": {"filled_shells": {"Ni 3d": {"electrons_per_atom": 8.9, "centre_eV": -1.98, "lower_mark_eV": -3.9, "upper_mark_eV": -0.7}, "As 4s": {"electrons_per_atom": 1.7, "centre_eV": -11.94, "lower_mark_eV": -12.8, "upper_mark_eV": -7.6}, "As 4p": {"electrons_per_atom": 4.1, "centre_eV": -4.17, "lower_mark_eV": -6.1, "upper_mark_eV": -1.2}}, "states_at_the_fermi_level_per_eV_per_atom": 0.75, "mean_states_per_eV_per_atom_in_ranges_from_the_fermi_level": {"−1.5 to 0 eV": 1.22, "−0.3 to 0 eV": 0.69, "0 to 0.3 eV": 0.7, "0 to 1.5 eV": 0.43}, "shares_at_the_fermi_level_percent": {"Ni 3d": 64, "As 4p": 21, "Sr 4d": 8, "As 4s": 1, "the rest": 5}, "states_at_the_fermi_level_per_eV_per_atom_of_its_element": {"Sr 4d": 0.37, "Ni 3d": 0.95, "As 4s": 0.033, "As 4p": 0.48}}, "structure": {"cell": {"a": 15.043, "b": 3.872, "c": 7.452, "beta": 113.59}, "sites": [["Sr", "4i", 0.1463, 0, 0.0605], ["Ni", "4i", 0.0453, 0, 0.3944], ["Ni", "4i", 0.3126, 0, 0.5495], ["Ni", "4i", 0.4119, 0, 0.3544], ["As", "4i", 0.1897, 0, 0.6685], ["As", "4i", 0.4745, 0, 0.7815]], "relaxed_in": "r²SCAN", "starting_structure": "a calculated one from the Alexandria database"}, "ground_state": {"method": "r²SCAN", "program": "our DFT code", "energy_above_hull_meV_per_atom": 47, "magnetic_order": "none"}, "notes_on_the_results": {"notes": ["Within 1.5 eV of the Fermi level the density of states, per eV and atom and averaged over about 0.1 eV, is highest (2.42) at −1.45 eV. It stays above half of that from −2.73 to −1.07 eV, which reaches beyond those 1.5 eV. Within 1.5 eV of the Fermi level it is lowest (0.17) at the upper end of that range."]}, "run_times": {"this_property": ["Our DFT code, r²SCAN single point with density of states, 2 runs (12 atoms, 500 k-points, 3,240-point k-mesh for the density of states): 91 to 92 s each on 16 vCPUs (AMD EPYC).", "Of these, the runs added for the analysis of the shells (methods run: r²SCAN) used 24 vCPU-minutes.", "Of these, the runs added for the analysis of the Fermi level (methods run: r²SCAN) used 25 vCPU-minutes.", "A calculation may also rest on runs that weren't added for it."]}}